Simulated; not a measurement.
{"layers_of": "SiCl", "formula": "SiCl", "series": "Only the coverage changes.", "face": "Mo₃Si(110)", "about": "Part of a network of reactions for the thermal atomic layer deposition of Mo3Si on itself. The slab was cut from the crystal at rev-vdW-DF2's lattice (a = 4.891 Å), and is 6.7 Å thick, with its lowest 44% of atoms held and Si outermost. In rev-vdW-DF2 it had the lowest surface energy of 15 endings of 5 low-index faces that aren't polar, each in its smallest cell, at chemical potentials midway between those of the film's equilibria with its two neighbouring solids. In rev-vdW-DF2's tests of this slab with Cl, CO and an adatom, a finer k-mesh than the energies' moved an energy of adsorption by up to 0.008 eV (0.5%), a wider cell (where the site was the same) by 0.005 eV (0.3%), and more held layers by 0.05 eV (3.1%), where the percentages are of those energies' mean size.", "method": "Plane-wave PAW DFT in our DFT code. rev-vdW-DF2 made the structures and vibrations, from starts that learned potentials proposed, and r²SCAN+rVV10, optB88-vdW and RPBE are single points on those structures. optB88-vdW is close kin to rev-vdW-DF2, so their agreement shows little. RPBE has no dispersion, so it binds large fragments too weakly, to the slab and to each other. A star marks what is adsorbed. Energies are electronic, with no zero-point energy unless they say so. PET-MAD ran with D3 dispersion. The slab is Mo48Si24, with its lowest 32 atoms held, in a cell of 1.35 nm² by 25 Å, with a dipole correction. Its k-mesh is 2×2 shifted for structures and 3×3 shifted for energies, which are extrapolated from a Gaussian smearing of 0.2 eV. Each energy had a search for lower electronic states. rev-vdW-DF2's also tested for a magnet, and the other methods have spin only where it found one. Each layer is the lowest that was found with every copy whole and touching the slab, and with no atom of the slab over about 1.8 Å from its site. It has to repeat with the cell, so an order that doesn't fit is missed. Copies may not come within bonding distance, of about 1.25 single bonds, except by metal, Si or B atoms, or as bare P. Nothing here tests a layer against breaking up, or against a compound of the film.", "known_errors": ["Against 9 binding energies of H, O and small molecules on Ru, Rh and Ir, derived from measurements, the mean absolute error was 0.33 eV (29% of the mean size) in rev-vdW-DF2, 0.49 (43%) in r²SCAN+rVV10, 0.33 (29%) in optB88-vdW and 0.29 (25%) in RPBE. In rev-vdW-DF2, all of them were too strong. RPBE's error is mostly that of NH₃ and two alkanes, which it binds too weakly or not at all. In rev-vdW-DF2, 7 differences between them of over 0.2 eV (0.61 on average) were 25% off, and 100% had the right sign. So rev-vdW-DF2 missed our pass mark (0.2 eV and 25%, with differences under 50% off and 85% right in sign). Trends between faces are barely tested. No measured case had a halogen, a precursor or a large ligand, or was on Mo or a compound.", "Against the 7 densest layers seen in vacuum on Ru and Rh, the mean absolute error was 0.10 of a layer (17% of the mean size) in rev-vdW-DF2, 0.14 (23%) in r²SCAN+rVV10, 0.10 (17%) in optB88-vdW and 0.08 (14%) in RPBE. Ours end where one more molecule binds by under 30 kT, partly at assumed temperatures, and Cl's and Br's were 56% and 31% too dense in rev-vdW-DF2, though slow sticking may limit the measured ones. Against 2 measured falls of binding with coverage on Ru, the mean absolute error was 0.18 eV (41% of the mean size) in rev-vdW-DF2, 0.15 (34%) in r²SCAN+rVV10, 0.18 (40%) in optB88-vdW and 0.07 (16%) in RPBE. So rev-vdW-DF2 met our pass mark (20% in the layers, and 0.2 eV and 50% in the falls). No measured case was of a large ligand, or on Mo or a compound.", "For 42 random fragments and faces, a search twice as long from another seed differed by 0.010 eV a copy on average over 216 counts (4% of their mean change with coverage), and 0.24 at worst, where no atom of the slab had moved by over 0.8 Å. Where one had, it was 0.037 eV a copy on average over 69 counts (11% of their mean change with coverage), and 0.23 at worst.", "In 54 random cases with no spin in the narrower cells, VASP's r²SCAN+rVV10 gave the changes in a copy's mean energy with coverage within 0.011 eV of this program's on average (2.4% of their mean size), and 0.05 eV at worst."], "search": "At each count the learned potential PET-MAD began 80 to 144 relaxations, of ordered and random arrangements and of changes to the lowest. Another learned potential also ranked the lowest, with short anneals. DFT relaxed up to 4 of each count, and a lower one may exist.", "reaction": "SiH4(g) + HCl(g) → SiCl* + 2.5 H2(g)", "how_to_read": "A further copy's energy is the mean for those added since the row before. Structures have z from the clean slab's highest atom. Only the last listed copy vibrates, with everything else still, and it needn't be a typical one.", "clean_face_in_rev-vdW-DF2": {"sides_Å": [[11.98, 0.0], [-3.99, 11.3]], "repeats_of_its_smallest_cell": 4, "work_function_eV": 4.7, "highest_atoms_Å": "Mo 9.42 0.62 -2.37; Mo 5.43 3.44 -2.37; Mo -2.56 9.09 -2.37; Mo 1.44 6.27 -2.37; Mo 6.55 0.79 -2.37; Mo 2.56 3.61 -2.37; Mo 6.55 9.26 -2.37; Mo -1.44 6.44 -2.37; Mo 3.99 7.77 -1.53; Mo 0.00 10.59 -1.53; Mo 7.99 4.94 -1.53; Mo 0.00 2.12 -1.53; Mo 2.00 9.18 -1.52; Mo 2.00 0.71 -1.53; Mo 5.99 6.35 -1.53; Mo 9.98 3.53 -1.53; Mo 4.45 10.52 -0.58; Mo 4.45 2.05 -0.58; Mo 8.44 7.70 -0.58; Mo 0.45 4.88 -0.58; Mo 7.53 2.18 -0.58; Mo 3.54 5.01 -0.58; Mo 7.53 10.66 -0.58; Mo -0.45 7.83 -0.58; Si 6.04 0.06 0.00; Si 2.04 2.89 0.00; Si 6.04 8.54 0.00; Si -1.95 5.71 0.00; Si 1.95 7.00 0.00; Si -2.04 9.82 0.00; Si 5.94 4.17 0.00; Si 9.94 1.35 0.00"}, "layers": [{"copies": 1, "per_nm²": 0.7, "each_further_copy_eV": {"rev-vdW-DF2": -1.5, "r²SCAN+rVV10": -1.52, "optB88-vdW": -1.42, "RPBE": -1.09, "range": "0.43 eV, 31% of their mean size (0.10 eV without RPBE)", "signs": "agree"}, "in_rev-vdW-DF2": {"copies_by_their_bonds": {"Si to 2 Mo and 2 Si": 1}, "bonds_to_the_slab_Å": {"Si–Mo": "2.49", "Si–Si": "2.49"}, "mean_bader_charge_e": -0.21, "work_function_eV": 4.92, "largest_move_of_a_slab_atom_Å": 0.11, "the_last_copy's_wavenumbers_cm-1": "55 60 197 201 211 566", "structure_Å": "Si 3.99 12.00 1.34; Cl 3.99 12.00 3.41"}}, {"copies": 4, "per_nm²": 3.0, "each_further_copy_eV": {"rev-vdW-DF2": -1.63, "r²SCAN+rVV10": -1.66, "optB88-vdW": -1.53, "RPBE": -1.16, "range": "0.50 eV, 33% of their mean size (0.13 eV without RPBE)", "signs": "agree"}, "mean_of_all_copies_eV": {"rev-vdW-DF2": -1.59, "r²SCAN+rVV10": -1.63, "optB88-vdW": -1.5, "RPBE": -1.14}, "in_rev-vdW-DF2": {"copies_by_their_bonds": {"Si to 2 Mo and 2 Si": 4}, "bonds_to_the_slab_Å": {"Si–Mo": "2.48 to 2.62", "Si–Si": "2.56 to 2.57"}, "to_the_nearest_other_copy_Å": "2.55", "contacts_of_bonding_length_between_copies": {"Si–Si": 2}, "mean_bader_charge_e": -0.17, "work_function_eV": 5.22, "largest_move_of_a_slab_atom_Å": 0.17, "the_last_copy's_wavenumbers_cm-1": "53 94 175 189 249 543", "structure_Å": "Si -1.90 7.80 1.45; Cl -1.72 7.19 3.43; Si 4.00 3.46 1.44; Cl 4.66 3.46 3.41; Si 7.99 9.25 1.44; Cl 7.33 9.25 3.41; Si 1.90 4.91 1.45; Cl 1.72 5.51 3.43"}}, {"copies": 6, "per_nm²": 4.4, "each_further_copy_eV": {"rev-vdW-DF2": -1.44, "r²SCAN+rVV10": -1.46, "optB88-vdW": -1.34, "RPBE": -0.86, "range": "0.60 eV, 47% of their mean size (0.12 eV without RPBE)", "signs": "agree"}, "mean_of_all_copies_eV": {"rev-vdW-DF2": -1.54, "r²SCAN+rVV10": -1.57, "optB88-vdW": -1.45, "RPBE": -1.05}, "in_rev-vdW-DF2": {"copies_by_their_bonds": {"Si to 2 Mo and 2 Si": 5, "Si to 3 Mo and 2 Si": 1}, "bonds_to_the_slab_Å": {"Si–Mo": "2.42 to 2.98", "Si–Si": "2.45 to 2.65"}, "to_the_nearest_other_copy_Å": "2.40 to 3.75", "contacts_of_bonding_length_between_copies": {"Si–Si": 2}, "mean_bader_charge_e": -0.14, "work_function_eV": 5.4, "largest_move_of_a_slab_atom_Å": 0.22, "the_last_copy_is_bonded": "Si to 3 Mo and 2 Si", "the_last_copy's_wavenumbers_cm-1": "46 95 151 184 261 535", "structure_Å": "Si -2.04 7.84 1.56; Cl -1.84 6.94 3.42; Si 3.96 3.43 1.48; Cl 4.71 3.43 3.41; Si 4.07 11.99 1.38; Cl 4.15 12.08 3.43; Si 8.01 9.27 1.54; Cl 7.04 9.18 3.38; Si 1.91 4.85 1.49; Cl 1.73 5.56 3.43; Si 1.11 9.24 0.86; Cl 1.62 9.37 2.86"}}, {"copies": 8, "per_nm²": 5.9, "each_further_copy_eV": {"rev-vdW-DF2": -1.32, "r²SCAN+rVV10": -1.3, "optB88-vdW": -1.2, "RPBE": -0.58, "range": "0.74 eV, 67% of their mean size (0.12 eV without RPBE)", "signs": "agree"}, "mean_of_all_copies_eV": {"rev-vdW-DF2": -1.49, "r²SCAN+rVV10": -1.5, "optB88-vdW": -1.39, "RPBE": -0.93}, "in_rev-vdW-DF2": {"copies_by_their_bonds": {"Si to 2 Mo and 2 Si": 6, "Si to 3 Mo and 2 Si": 2}, "bonds_to_the_slab_Å": {"Si–Mo": "2.41 to 3.12", "Si–Si": "2.47 to 2.90"}, "to_the_nearest_other_copy_Å": "2.42 to 3.54", "contacts_of_bonding_length_between_copies": {"Si–Si": 3}, "mean_bader_charge_e": -0.1, "work_function_eV": 5.45, "largest_move_of_a_slab_atom_Å": 0.22, "the_last_copy_is_bonded": "Si to 2 Mo and 2 Si", "the_last_copy's_wavenumbers_cm-1": "58 70 203 206 222 581", "structure_Å": "Si 2.01 4.98 1.53; Cl 2.20 4.06 3.39; Si 0.87 9.29 1.25; Cl 0.08 10.00 3.07; Si 5.89 2.01 1.46; Cl 5.53 2.46 3.44; Si 8.02 0.70 1.47; Cl 8.68 0.70 3.43; Si -0.01 6.30 1.55; Cl -0.90 6.18 3.42; Si 7.56 5.80 0.82; Cl 7.55 5.33 2.83; Si 3.30 8.90 1.15; Cl 4.21 7.99 2.83; Si 8.00 9.26 1.41; Cl 7.96 9.19 3.46"}}, {"copies": 10, "per_nm²": 7.4, "each_further_copy_eV": {"rev-vdW-DF2": -1.14, "r²SCAN+rVV10": -1.14, "optB88-vdW": -1.01, "RPBE": -0.25, "range": "0.89 eV, 101% of their mean size (0.13 eV without RPBE)", "signs": "agree"}, "mean_of_all_copies_eV": {"rev-vdW-DF2": -1.42, "r²SCAN+rVV10": -1.43, "optB88-vdW": -1.31, "RPBE": -0.79}, "in_rev-vdW-DF2": {"copies_by_their_bonds": {"Si to 2 Mo and 2 Si": 7, "Si to 3 Mo and 2 Si": 2, "Si to 3 Mo and 1 Si": 1}, "bonds_to_the_slab_Å": {"Si–Mo": "2.42 to 3.16", "Si–Si": "2.36 to 2.77"}, "to_the_nearest_other_copy_Å": "2.38 to 3.41", "contacts_of_bonding_length_between_copies": {"Si–Si": 4}, "mean_bader_charge_e": -0.08, "work_function_eV": 5.46, "largest_move_of_a_slab_atom_Å": 0.39, "the_last_copy_is_bonded": "Si to 3 Mo and 2 Si", "the_last_copy's_wavenumbers_cm-1": "83 105 165 212 258 556", "structure_Å": "Si 0.97 9.35 1.01; Cl 2.18 8.81 2.65; Si -1.87 7.84 1.47; Cl -1.63 7.30 3.44; Si 7.09 6.03 1.08; Cl 5.95 6.69 2.73; Si 3.88 0.19 1.38; Cl 3.67 0.35 3.46; Si 8.36 4.01 1.17; Cl 9.34 3.73 3.01; Si 8.20 9.37 1.47; Cl 7.62 9.62 3.42; Si 8.01 0.63 1.41; Cl 8.04 0.55 3.46; Si 1.89 4.84 1.55; Cl 1.58 5.51 3.49; Si 3.90 3.53 1.57; Cl 4.83 3.57 3.42; Si 0.17 1.23 0.86; Cl 0.42 1.79 2.82"}}, {"copies": 12, "per_nm²": 8.9, "each_further_copy_eV": {"rev-vdW-DF2": -0.7, "r²SCAN+rVV10": -0.61, "optB88-vdW": -0.61, "RPBE": 0.36, "range": "1.06 eV, 186% of their mean size (0.09 eV without RPBE)", "signs": "differ, but only by RPBE's"}, "mean_of_all_copies_eV": {"rev-vdW-DF2": -1.3, "r²SCAN+rVV10": -1.29, "optB88-vdW": -1.19, "RPBE": -0.6}, "in_rev-vdW-DF2": {"copies_by_their_bonds": {"Si to 2 Mo and 2 Si": 7, "Si to 1 Mo and 1 Si": 2, "Si to 3 Mo and 2 Si": 1, "Si to 3 Mo and 1 Si": 1, "Cl to 1 Mo; Si to 3 Mo and 2 Si": 1}, "bonds_to_the_slab_Å": {"Cl–Mo": "2.64", "Si–Mo": "2.45 to 3.15", "Si–Si": "2.32 to 2.88"}, "to_the_nearest_other_copy_Å": "2.30 to 2.93", "contacts_of_bonding_length_between_copies": {"Si–Si": 8}, "mean_bader_charge_e": -0.07, "work_function_eV": 5.52, "largest_move_of_a_slab_atom_Å": 0.32, "the_last_copy_is_bonded": "Si to 2 Mo and 2 Si", "the_last_copy's_wavenumbers_cm-1": "107 132 178 198 299 528", "structure_Å": "Si 7.79 6.07 1.55; Cl 8.07 6.43 3.61; Si 8.65 3.88 1.09; Cl 9.70 3.35 2.85; Si -3.66 9.17 1.54; Cl -2.67 9.46 3.32; Si 4.31 7.28 0.99; Cl 3.24 8.10 2.60; Si 0.89 1.04 1.18; Cl 0.21 1.39 3.13; Si 5.44 5.44 1.77; Cl 5.13 4.80 3.71; Si 3.17 0.46 1.03; Cl 4.35 1.96 2.15; Si 5.87 10.75 1.59; Cl 6.05 9.66 3.38; Si 7.99 0.81 1.61; Cl 7.18 0.73 3.52; Si 0.06 6.42 1.58; Cl -0.64 6.43 3.52; Si 0.36 9.73 1.36; Cl 0.62 9.64 3.45; Si 1.91 4.94 1.58; Cl 1.93 4.14 3.49"}}, {"copies": 13, "per_nm²": 9.6, "each_further_copy_eV": {"rev-vdW-DF2": -0.17, "r²SCAN+rVV10": -0.21, "optB88-vdW": -0.1, "RPBE": 0.69, "range": "0.90 eV, 308% of their mean size (0.11 eV without RPBE)", "signs": "differ, but only by RPBE's"}, "mean_of_all_copies_eV": {"rev-vdW-DF2": -1.21, "r²SCAN+rVV10": -1.21, "optB88-vdW": -1.11, "RPBE": -0.5}, "in_rev-vdW-DF2": {"copies_by_their_bonds": {"Si to 2 Mo and 2 Si": 4, "Si to 2 Mo and 1 Si": 3, "Si to 1 Mo and 1 Si": 2, "Si to 3 Mo and 2 Si": 1, "Cl to 1 Mo; Si to 3 Mo and 3 Si": 1, "Si to 1 Si": 1, "Si to 1 Mo and 2 Si": 1}, "bonds_to_the_slab_Å": {"Cl–Mo": "2.65", "Si–Mo": "2.43 to 3.15", "Si–Si": "2.28 to 2.85"}, "to_the_nearest_other_copy_Å": "2.34 to 2.91", "contacts_of_bonding_length_between_copies": {"Si–Si": 12}, "mean_bader_charge_e": -0.07, "work_function_eV": 5.38, "largest_move_of_a_slab_atom_Å": 0.37, "the_last_copy_is_bonded": "Si to 2 Mo and 2 Si", "the_last_copy's_wavenumbers_cm-1": "90 140 177 228 259 564", "structure_Å": "Si 4.40 6.85 1.03; Cl 2.96 8.00 2.30; Si 0.98 0.96 1.29; Cl 0.94 1.43 3.35; Si 3.24 0.43 0.96; Cl 4.34 1.95 2.12; Si 7.24 4.01 1.78; Cl 6.68 3.60 3.73; Si 9.41 3.62 0.98; Cl 10.44 3.19 2.73; Si 6.13 7.66 2.50; Cl 5.52 7.67 4.48; Si 0.20 9.63 1.42; Cl 0.36 9.61 3.51; Si 7.93 6.30 1.81; Cl 8.90 6.20 3.67; Si 7.50 0.59 1.52; Cl 6.98 0.32 3.48; Si 8.06 9.07 1.66; Cl 9.10 9.42 3.41; Si 5.91 10.26 1.69; Cl 6.06 11.09 3.58; Si -0.05 6.35 1.49; Cl 0.02 6.37 3.53; Si 2.15 4.71 1.43; Cl 2.60 4.49 3.42"}}, {"copies": 14, "per_nm²": 10.3, "each_further_copy_eV": {"rev-vdW-DF2": 0.31, "r²SCAN+rVV10": 0.54, "optB88-vdW": 0.23, "RPBE": 1.14, "range": "0.91 eV, 164% of their mean size (0.31 eV without RPBE)", "signs": "agree"}, "mean_of_all_copies_eV": {"rev-vdW-DF2": -1.1, "r²SCAN+rVV10": -1.09, "optB88-vdW": -1.01, "RPBE": -0.38}, "in_rev-vdW-DF2": {"copies_by_their_bonds": {"Si to 2 Mo and 2 Si": 4, "Si to 1 Mo and 1 Si": 4, "Si to 3 Mo and 2 Si": 1, "Si to 1 Mo and 2 Si": 1, "no bond to the slab": 1, "Si to 3 Mo and 1 Si": 1, "Si to 2 Mo and 1 Si": 1, "Si to 1 Si": 1}, "bonds_to_the_slab_Å": {"Si–Mo": "2.42 to 3.06", "Si–Si": "2.31 to 2.90"}, "to_the_nearest_other_copy_Å": "2.27 to 2.54", "contacts_of_bonding_length_between_copies": {"Si–Si": 15, "Cl–Si": 1}, "mean_bader_charge_e": -0.06, "work_function_eV": 5.37, "largest_move_of_a_slab_atom_Å": 0.47, "the_last_copy_is_bonded": "Si to 1 Mo and 1 Si", "the_last_copy's_wavenumbers_cm-1": "132 156 198 248 342 530", "structure_Å": "Si 3.86 11.61 1.41; Cl 4.19 11.11 3.37; Si 1.37 1.03 0.82; Cl 2.48 0.59 2.82; Si 7.89 9.21 1.77; Cl 6.54 8.66 3.27; Si -0.02 3.27 1.54; Cl 0.00 3.67 3.60; Si 8.14 4.03 1.54; Cl 8.80 3.17 3.36; Si -2.17 9.72 3.03; Cl -1.99 9.63 5.08; Si 4.79 6.68 1.14; Cl 3.56 7.67 2.55; Si -2.45 7.00 1.91; Cl -2.96 6.55 3.88; Si 5.86 1.88 1.56; Cl 5.65 1.74 3.62; Si -0.43 8.89 1.74; Cl 1.14 9.86 2.70; Si 6.16 5.18 2.39; Cl 6.03 5.29 4.46; Si -0.20 6.35 1.62; Cl 0.67 6.71 3.50; Si 4.22 3.94 1.62; Cl 3.07 3.85 3.35; Si 11.26 0.98 1.83; Cl 11.28 0.53 3.85"}}, {"copies": 15, "per_nm²": 11.1, "each_further_copy_eV": {"rev-vdW-DF2": 1.06, "r²SCAN+rVV10": 1.25, "optB88-vdW": 1.25, "RPBE": 2.34, "range": "1.28 eV, 87% of their mean size (0.19 eV without RPBE)", "signs": "agree"}, "mean_of_all_copies_eV": {"rev-vdW-DF2": -0.96, "r²SCAN+rVV10": -0.93, "optB88-vdW": -0.86, "RPBE": -0.2}, "in_rev-vdW-DF2": {"copies_by_their_bonds": {"Si to 1 Mo and 1 Si": 3, "Si to 2 Mo and 2 Si": 3, "Si to 2 Mo and 1 Si": 3, "Si to 1 Si": 2, "Si to 3 Mo and 2 Si": 2, "Si to 1 Mo": 2}, "bonds_to_the_slab_Å": {"Si–Mo": "2.45 to 3.16", "Si–Si": "2.33 to 2.92"}, "to_the_nearest_other_copy_Å": "2.13 to 2.75", "contacts_of_bonding_length_between_copies": {"Si–Si": 17, "Cl–Si": 2}, "mean_bader_charge_e": -0.04, "work_function_eV": 5.61, "largest_move_of_a_slab_atom_Å": 0.34, "the_last_copy_is_bonded": "Si to 2 Mo and 1 Si", "the_last_copy's_wavenumbers_cm-1": "143 146 164 235 304 514", "structure_Å": "Si 0.03 3.43 1.64; Cl 0.79 3.45 3.60; Si 0.25 9.76 1.11; Cl 1.73 9.44 2.59; Si -1.55 10.00 2.63; Cl -1.31 9.58 4.64; Si 5.10 6.56 1.15; Cl 4.08 7.41 2.76; Si 4.48 3.95 1.74; Cl 3.70 4.15 3.66; Si 8.31 4.11 1.02; Cl 10.03 3.58 2.61; Si 4.26 10.76 2.21; Cl 4.18 10.19 4.25; Si 8.31 9.16 1.69; Cl 7.12 8.66 3.34; Si 0.64 1.30 0.86; Cl 2.03 0.80 2.74; Si 6.61 5.15 2.29; Cl 6.73 5.48 4.32; Si 5.28 1.60 1.99; Cl 4.75 0.98 3.93; Si 10.49 -0.07 2.00; Cl 11.14 0.63 3.86; Si 7.55 1.64 2.15; Cl 7.79 2.39 4.12; Si 0.53 6.35 1.47; Cl 0.94 6.55 3.46; Si -2.01 7.40 1.54; Cl -2.26 6.61 3.44"}}, {"copies": 16, "per_nm²": 11.8, "each_further_copy_eV": {"rev-vdW-DF2": -1.35, "r²SCAN+rVV10": -1.04, "optB88-vdW": -1.58, "RPBE": -0.34, "range": "1.24 eV, 115% of their mean size (0.54 eV without RPBE)", "signs": "agree"}, "mean_of_all_copies_eV": {"rev-vdW-DF2": -0.98, "r²SCAN+rVV10": -0.94, "optB88-vdW": -0.91, "RPBE": -0.21}, "in_rev-vdW-DF2": {"copies_by_their_bonds": {"Cl to 1 Mo; Si to 3 Mo and 2 Si": 4, "Si to 1 Si": 4, "no bond to the slab": 3, "Si to 1 Mo and 1 Si": 3, "Si to 1 Mo": 2}, "bonds_to_the_slab_Å": {"Cl–Mo": "2.52 to 2.58", "Si–Mo": "2.51 to 3.12", "Si–Si": "2.36 to 2.88"}, "to_the_nearest_other_copy_Å": "2.22 to 2.36", "contacts_of_bonding_length_between_copies": {"Si–Si": 18, "Cl–Si": 3}, "mean_bader_charge_e": -0.08, "work_function_eV": 5.62, "largest_move_of_a_slab_atom_Å": 0.35, "the_last_copy_is_bonded": "Si to 1 Mo and 1 Si", "the_last_copy's_wavenumbers_cm-1": "125 151 155 273 384 480", "structure_Å": "Si 5.68 7.24 2.73; Cl 4.95 7.14 4.65; Si -2.66 12.07 0.86; Cl -4.52 10.57 2.07; Si -0.88 10.89 2.11; Cl -0.94 10.37 4.11; Si 6.50 5.09 2.32; Cl 6.64 4.32 4.25; Si 3.94 10.39 1.98; Cl 5.04 10.23 3.78; Si 0.70 9.60 0.92; Cl -0.52 7.75 1.96; Si 0.80 2.32 2.61; Cl 0.92 1.57 4.54; Si 4.17 7.23 0.87; Cl 3.31 4.97 2.09; Si 10.47 2.33 2.27; Cl 9.71 2.21 4.20; Si 9.35 3.74 0.82; Cl 7.46 2.26 2.03; Si 1.09 4.57 2.05; Cl 0.82 5.28 4.00; Si 2.47 8.57 2.09; Cl 1.99 8.32 4.09; Si 4.39 1.56 1.97; Cl 3.85 2.55 3.75; Si 6.29 0.52 2.90; Cl 6.43 0.72 4.94; Si 7.67 8.36 2.16; Cl 8.43 8.47 4.12; Si -3.34 5.84 1.77; Cl -2.27 5.66 3.55"}}], "denser_layers": "With 17 copies PET-MAD's relaxations left no such layer: a copy broke up (32 starts). DFT didn't try that count. So the last row is where the search ended, and a real layer may saturate before or after it.", "unevenness": "In rev-vdW-DF2 these counts lie above patches of a thinner and a denser layer: 14 (0.31 eV a cell), 15 (1.36 eV a cell). Either the copies gather into islands, or the cell or the search missed a lower arrangement.", "lower_structures": ["In rev-vdW-DF2, with 14 in the cell, a start in which a copy broke up ended 0.16 eV a cell lower, so that layer is at best metastable.", "In rev-vdW-DF2, with 15 in the cell, a start in which a copy broke up ended 1.11 eV a cell lower, so that layer is at best metastable."], "whether_the_methods_agree_on_further_copies": {"margin_eV": 0.05, "on_each_member's_sign": {"agree": 8, "disagree": 2}, "on_each_pair's_order": {"agree": 40, "disagree": 4, "too_close_to_tell": 1}}, "run_times": ["a search for a fragment's layers with the learned potential PET-MAD (112 atoms): 4,955 s on 16 vCPUs (AMD EPYC).", "anneals by molecular dynamics, and relaxations with a learned potential, and not DFT, 10 runs (74 to 104 atoms): 29 to 61 s each on one shared H100.", "relaxations with a learned potential, and not DFT, 10 runs (74 to 104 atoms): 1 to 3 s each on one shared H100.", "rev-vdW-DF2 relaxation of a slab in our DFT code, 39 runs (72 to 104 atoms): 31 to 408 s each on 16 vCPUs (AMD EPYC).", "rev-vdW-DF2 single point on a slab in our DFT code, with a search for lower electronic states, 12 runs (72 to 104 atoms): 15 to 487 s each on 16 vCPUs (AMD EPYC).", "r²SCAN+rVV10 single point on a slab in our DFT code, with a search for lower electronic states, 11 runs (72 to 104 atoms): 108 to 279 s each on 16 vCPUs (AMD EPYC).", "optB88-vdW single point on a slab in our DFT code, with a search for lower electronic states, 11 runs (72 to 104 atoms): 43 to 80 s each on 16 vCPUs (AMD EPYC).", "RPBE single point on a slab in our DFT code, with a search for lower electronic states, 11 runs (72 to 104 atoms): 35 to 112 s each on 16 vCPUs (AMD EPYC, Intel Xeon).", "rev-vdW-DF2 force constants of an adsorbate by finite differences in our DFT code, 10 runs (74 to 104 atoms): 195 to 333 s each on 16 vCPUs (AMD EPYC)."]}